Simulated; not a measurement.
{"formula": "Sr4Ca3MnO8", "space_group": "R-3m", "property": "magnetocrystalline anisotropy and orbital moments", "method": {"name": "r²SCAN with spin–orbit coupling, in the projected form, by second variation", "program": "dft", "known_error": "On insulators with first-row d³ or high-spin d⁵ ions in our tests, it missed the measured anisotropy by up to 0.35 meV per magnetic atom. On eight of those in the DFT code, second variation missed by up to 0.13 meV, which was half of that crystal's measured value, and gave the wrong sign for one with a tiny anisotropy. r²SCAN has no unique form for spins that can tilt. On 60 random magnets with small cells, in the DFT code but with older PAW data and coarser k-meshes, the spin–orbit part in its multicollinear form, which we trust less, differed from the projected form's by a median of 21%, and had the other sign for 6. In the projected form, second variation came within 10% of self-consistent runs for 56 of the 58 of those that had both."}, "notes": ["These values belong to the calculated collinear order, which may well not be the real one, and another order would have others.", "The anisotropy is for 0 K, and includes the dipolar energy. We haven't tested the orbital moments against measurements.", "An element's sites are numbered as they come in the structure.", "The remaining notes are on the crystal's structure and ground state.", "In our tests on oxides of divalent Mn or Ni, the gap in r²SCAN with a U was mostly too narrow, by up to 1.8 eV.", "r²SCAN+U can choose the wrong magnetic order, or give one to a crystal that really has none."], "caution": "Some of these results are doubtful; see the notes after them.", "structure": {"cell": {"a": 6.975, "c": 17.125}, "sites": [["Sr", "3a", 0, 0, 0], ["Sr", "9e", 0.5, 0, 0], ["Ca", "9d", 0.5, 0, 0.5], ["Mn", "3b", 0, 0, 0.5], ["O", "6c", 0, 0, 0.2449], ["O", "18h", 0.1648, 0.8352, 0.5774]], "relaxed_in": "r²SCAN+U (U = 1.7 eV on Mn)", "starting_structure": "a calculated one from the Alexandria database"}, "values": {"anisotropy_constant_MJ_per_m3": 0.0027, "anisotropy_energy_meV_per_magnetic_atom": 0.0041, "easy_axis": "a", "hard_axis": "[0.50 1 0.37]", "direction_is_clear_of_the_known_error": false, "orbital_moments_μB": {"spins along a": {"Mn": 0.002}, "spins along [0.50 1 −0.34]": {"Mn": 0.003}}}, "ground_state": {"method": "r²SCAN+U", "program": "dft", "energy_above_hull_meV_per_atom": 62, "magnetic_order": "antiferromagnetic", "kind_of_order_is_decided_in_this_method": false}, "notes_on_the_results": {"notes": ["In the calculated order, spins are opposed in 2/3 of the Mn–Mn pairs at 6.98 Å and in none at 9.87 Å. The real crystal's pattern can be another.", "Spin–orbit coupling is added to the collinear state by second variation. In r²SCAN the spin moments within atomic spheres are Mn ±4.39, O2 ±0.03 μB. This calculation leaves out the U, so its moments and gap differ from the ground state's. Without spin–orbit coupling, and on a rough k-mesh, the gap is about 2.7 eV.", "The easiest direction comes out as a. Spins along [0.50 1 −0.34] cost 0.0041 meV per magnetic atom more, and along [0.50 1 0.37], the hardest, 0.0211. The barrier between the first two is K = 0.0027 MJ/m³. K is less than semilocal functionals usually miss by in an insulator, so which direction is easier isn't settled. The order has less symmetry than the crystal, and this is for the domain whose spins are reversed by the shortest step along [110] and kept by that along a.", "In meV per magnetic atom, the energy along [0.50 1 −0.34] less that along a is made of +0.0029 from spin–orbit coupling in second variation and +0.0011 from the dipolar fields between the atoms (without a sample's shape). Half the change in each element's spin–orbit energy is Sr −0.0006, Ca +0.0001, Mn +0.0037, O −0.0002. That splits what two elements cause together equally between them, and would add up to the first part if second order were exact.", "Orbital moments are means over a site's atoms, projected on orthogonalised (Löwdin) atomic orbitals, in second variation, and positive where parallel to the atom's spin.", "The dipolar part is summed over the spin density of the run without spin–orbit coupling. It leaves out each atom's field on itself, taking an atom to be all the points that lie nearest to it. With touching spheres as the atoms, it would be +0.0002 meV per magnetic atom, in place of +0.0011.", "In its projected form, r²SCAN sees the spin density only along the direction that is being tested, so a tilt of the spins away from that direction has no exchange field.", "The finest k-mesh has 192 points, with a smearing of 0.05 eV. The directions are compared by their free energies at that smearing. The PAW data and the cutoff, of 594 eV, are the defaults of the DFT code.", "The remaining notes are on the crystal's structure and ground state.", "The magnetic order is undecided, since the lowest states are too close to rank with confidence.", "The gap depends on the order: in r²SCAN+U and on the same k-points, another state, with a net moment of 5.0 μB per formula unit, has a gap that is 0.13 eV narrower."]}, "run_times": {"this_property": ["r²SCAN single point (32 atoms, 24 k-points, spin-polarised): 59 s on 8 vCPUs (Intel Xeon).", "NumPy and SciPy, dipolar sum over the spin density: 51 s on 8 vCPUs (Intel Xeon).", "r²SCAN single point with force-theorem magnetic anisotropy, continued from the converged state, 2 runs (32 atoms, 24 k-points, spin-polarised): 3.1 min and 12 min (192-point k-mesh for the non-self-consistent bands) on 8 vCPUs (Intel Xeon).", "Together these used 2.2 vCPU-hours."]}}